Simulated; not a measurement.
{"conductor": "CuAl2 (θ phase)", "boundary": "(211) twin boundary", "disorientation_deg": 68, "guest": "O as an interstitial", "series": ["The resistance that guests add to the (211) twin boundary of CuAl2 (θ phase)", "The resistance that O adds to conductors' grain boundaries"], "method": "Landauer transmission at zero bias between two semi-infinite perfect crystals, from plane-wave PAW DFT in our DFT code, in r²SCAN, PBEsol and LAK (the meta-GGA of Lebeda, Aschebrock and Kümmel), all on one structure. The junction's potential comes from a slab of 121 atoms, with about 15 Å or more of each crystal, k-points that span 38 Å or more, a Gaussian smearing of 0.1 eV and no search for lower electronic states. Each crystal's potential comes from a bulk run of its own. The plane waves fade out smoothly around 540 eV in r²SCAN, 510 eV in PBEsol and 570 eV in LAK. The conductance per area, G, is averaged over the electrons' energies at 300 K, with the atoms at rest, and is summed over 1,112 inequivalent k-points in r²SCAN, which the program refined. With G₁ and G₂ the perfect crystals' ballistic conductances, the specific resistance is 1/G − (1/G₁ + 1/G₂)/2, a formula that takes the arriving electrons' directions to be randomised. 1 fΩ m² is 10⁻¹⁵ Ω m². Those sizes and methods are of the cell with 2.71 guests per nm². The clean boundary has the same cutoffs, in its own repeat.", "structure_found_by": "The clean boundary is flat, ordered and at 0 K. 873 trials on interatomic potentials, ranked by the learned potential PET-MAD, proposed its forms, at the crystal's own composition. r²SCAN relaxed the best in a periodic bicrystal, whose boundaries are about 14 Å apart, and this is the lowest that ended soundly, or the simplest that ties with it. It was then set between two perfect crystals at r²SCAN's lattice, which were held at the offset of that bicrystal's grains, and r²SCAN relaxed the 19 Å between them again, in a slab with about 7 Å or more of each. At 1.36 guests per nm², a learned potential proposed the guest's sites, r²SCAN relaxed 6 of them, and the lowest sound one was taken. Each denser cell starts from that site in a smaller repeat, with no new search, so it needn't be the lowest form at its coverage, and whether it would form wasn't calculated. Every cell was relaxed as a bicrystal with guests at one of its two boundaries, whose grains could part and slide, and then between perfect crystals as the clean one was. The guests are an ordered array, and not a random one. The dilute guest had no moment over 0.1 μB, so no cell has spin.", "tests": "On 15 ordered grain boundaries in 11 conductors, 25 Å of each crystal in the slab changed the resistance by at most 0.5%. Relaxing a region about 10 Å thicker around each of those boundaries changed its resistance by at most 2%. As a second code, SIESTA with TBtrans repeated 200 of our smaller ordered boundaries in PBEsol, on the same structures and by the same formula. Of those, 95 had a guest, and 183 were drawn at random. It gave no result on 2 more. Our DFT code's whole resistance differed from SIESTA's by a median 1.3%, and by at most 20%. In seven null tests, in which the guest was the host's own atom in a shaken supercell, the resistance came within 1.5% of the clean boundary's, and our margin for a real change is twice that. Without the refined run, what the guests add in the main method moved by a median 0.2% of the clean boundary's resistance, and by at most 3%, in 51 cells of 19 cases. A null test at copper's coherent twin was then 3.6% off, so without that run the margin is 7% at a boundary that reflects under a tenth.", "lab_check": "We found no usable measurement of what a known amount of an impurity adds to a boundary's resistance. On elemental metals' clean boundaries this method missed its lab check, as in earlier studies, since real polycrystals resisted up to several times as much.", "doubts": ["Some of these results are doubtful; see the notes after them."], "the_dilute_site": {"about": "In r²SCAN, PBEsol and RPBE, on r²SCAN's structures, scaled to each method's lattice, at a fixed length and at 0 K. A negative energy favours the boundary over the guest's lowest such site in the bulk. In 20 tests, twice the area moved such an energy by about 0.04 eV on average (3 to 6% of the mean size), and by 0.2 eV at most. The lab check above isn't of these energies.", "sort": "an added atom", "distance_from_the_boundary's_plane_A": 0.42, "segregation_energy_eV": {"r²SCAN": -0.4, "PBEsol": -0.41, "RPBE": -0.39}}, "by_coverage": [{"guests_per_nm2": 1.36, "guests'_spacing_along_their_rows_and_between_those_A": [8.4, 8.8], "doubts": ["Some of these results are doubtful; see the notes after them."], "results": {"r²SCAN": {"specific_resistance_fOhm_m2": 0.965, "conductance_per_fOhm_m2": 0.4962, "perfect_crystal's_ballistic_conductance_per_fOhm_m2": 0.952, "percent_of_channels_reflected": 47.9, "program's_estimate_of_the_k_sum's_error_in_the_conductance_percent": 0.8}, "PBEsol": {"specific_resistance_fOhm_m2": 0.922, "conductance_per_fOhm_m2": 0.5167, "perfect_crystal's_ballistic_conductance_per_fOhm_m2": 0.987, "percent_of_channels_reflected": 47.6, "program's_estimate_of_the_k_sum's_error_in_the_conductance_percent": 0.8}, "LAK": {"specific_resistance_fOhm_m2": 0.997, "conductance_per_fOhm_m2": 0.4833, "perfect_crystal's_ballistic_conductance_per_fOhm_m2": 0.932, "percent_of_channels_reflected": 48.2, "program's_estimate_of_the_k_sum's_error_in_the_conductance_percent": 0.8}}, "clean_boundary's_specific_resistance_fOhm_m2": {"r²SCAN": 0.914, "PBEsol": 0.867, "LAK": 0.948}, "added_resistance_fOhm_m2": {"r²SCAN": 0.051, "PBEsol": 0.055, "LAK": 0.049}, "added_as_percent_of_the_clean": {"r²SCAN": 6, "PBEsol": 6, "LAK": 5}, "agreement": "All 3 methods with a value have it raise the resistance, by 5% to 6%.", "in_r²SCAN": {"guest's_neighbours_within_1.25_times_its_shortest_bonds_A": {"Al": [1.85, 1.87, 1.89, 2.03]}, "widening_over_the_clean_boundary_A": 0.04, "grains'_slide_from_the_start_A": 0.03, "largest_change_in_a_distance_under_3.5_A_from_the_start_A": 0.03, "guest's_Bader_charge_e": "left out, as the program doubted its basins"}, "notes_on_the_results": {"doubts": ["In r²SCAN and PBEsol and LAK this cell or the clean one lacks the second, refined self-consistent run, so their difference is less sure."]}}, {"guests_per_nm2": 2.71, "guests'_spacing_along_their_rows_and_between_those_A": [4.9, 7.6], "doubts": ["Some of these results are doubtful; see the notes after them."], "results": {"r²SCAN": {"specific_resistance_fOhm_m2": 0.999, "conductance_per_fOhm_m2": 0.4877, "perfect_crystal's_ballistic_conductance_per_fOhm_m2": 0.951, "percent_of_channels_reflected": 48.7, "program's_estimate_of_the_k_sum's_error_in_the_conductance_percent": 0.7}, "PBEsol": {"specific_resistance_fOhm_m2": 0.953, "conductance_per_fOhm_m2": 0.5084, "perfect_crystal's_ballistic_conductance_per_fOhm_m2": 0.987, "percent_of_channels_reflected": 48.5, "program's_estimate_of_the_k_sum's_error_in_the_conductance_percent": 0.7}, "LAK": {"specific_resistance_fOhm_m2": 1.03, "conductance_per_fOhm_m2": 0.4749, "perfect_crystal's_ballistic_conductance_per_fOhm_m2": 0.932, "percent_of_channels_reflected": 49.0, "program's_estimate_of_the_k_sum's_error_in_the_conductance_percent": 0.7}}, "clean_boundary's_specific_resistance_fOhm_m2": {"r²SCAN": 0.914, "PBEsol": 0.867, "LAK": 0.948}, "added_resistance_fOhm_m2": {"r²SCAN": 0.085, "PBEsol": 0.086, "LAK": 0.085}, "added_as_percent_of_the_clean": {"r²SCAN": 9, "PBEsol": 10, "LAK": 9}, "agreement": "All 3 methods with a value have it raise the resistance, by 9% to 10%.", "in_r²SCAN": {"guest's_neighbours_within_1.25_times_its_shortest_bonds_A": {"Al": [1.84, 1.86, 1.9, 2.07]}, "widening_over_the_clean_boundary_A": 0.07, "grains'_slide_from_the_start_A": 0.05, "largest_change_in_a_distance_under_3.5_A_from_the_start_A": 0.12, "guest's_Bader_charge_e": "left out, as the program doubted its basins"}, "notes_on_the_results": {"doubts": ["In r²SCAN and PBEsol and LAK this cell or the clean one lacks the second, refined self-consistent run, so their difference is less sure."]}}], "the_boundary": {"about": "In r²SCAN, for the clean boundary in the periodic bicrystal. A bond joins unlike atoms within 3.2 Å. An atom is disturbed if its neighbours lie, as a root mean square, over a tenth of the shortest bond from their places in either grain.", "lattice_constants_A": [6.001, 6.001, 4.8], "energy_J_m2": 0.283, "excess_volume_A3_per_A2": 0.0, "repeat's_area_A2": 36.9, "the_boundary's_plane_is": "no mirror or glide plane", "disturbed_atoms_per_nm2": 35.2, "net_bonds_missing_per_nm2": 2.7, "shortest_distances_A": {"bicrystal": {"Al–Al": 2.63, "Al–Cu": 2.45, "Cu–Cu": 2.38}, "bulk": {"Al–Al": 2.7, "Al–Cu": 2.56, "Cu–Cu": 2.4}}}, "structure_at_2.71_guests_per_nm2": {"guest's_place_among_the_atoms_between_counted_from_0": 24, "repeat_in_the_plane_A": [[7.6847, 0.0, 0.0], [0.8445, 4.8015, 0.0]], "lower_crystal": {"fills_the_heights_below_A": 4.832, "vectors_A": [[0.8445, 4.8015, 0.0], [-7.6847, 0.0, 0.0], [-3.8423, -1.8753, 2.3425]], "atoms_A": [["Cu", 8.47, 4.672, 6.589], ["Cu", 6.971, 6.135, 7.76], ["Al", 12.309, 5.272, 8.294], ["Al", 6.974, 3.66, 8.398], ["Al", 9.965, 3.128, 7.973], ["Al", 9.317, 5.804, 8.719]]}, "atoms_between_A": [["Cu", 2.289, 3.211, 5.415], ["Al", 5.286, 0.213, 5.628], ["Al", 7.634, 2.343, 5.947], ["Al", 2.298, 0.734, 6.067], ["Al", 4.635, 2.881, 6.377], ["Cu", 8.482, 4.672, 6.595], ["Cu", 6.134, 1.342, 7.75], ["Al", 2.29, 3.126, 7.98], ["Al", 3.785, 0.472, 8.313], ["Al", 6.959, 3.671, 8.37], ["Al", 0.805, 0.99, 8.725], ["Cu", 4.621, 2.801, 8.926], ["Cu", 3.146, 4.236, 10.156], ["Al", 6.138, 1.284, 10.288], ["Al", 0.778, 3.381, 10.558], ["Al", 3.202, 1.766, 10.793], ["Al", 5.525, 3.951, 11.044], ["Cu", 0.813, 0.922, 11.281], ["Cu", 6.948, 2.395, 12.371], ["Al", 3.304, 4.291, 12.675], ["Al", 7.913, 4.608, 13.047], ["Al", 4.724, 1.651, 13.093], ["Al", 1.434, 1.855, 13.48], ["Cu", 5.511, 4.022, 13.693], ["O", 1.919, 3.612, 13.713], ["Cu", 6.999, 2.553, 14.878], ["Al", 3.265, 0.717, 15.2], ["Al", 1.62, 3.56, 15.591], ["Al", 6.124, 0.258, 15.653], ["Al", 4.722, 2.873, 15.876], ["Cu", 0.905, 1.2, 16.008], ["Cu", 3.202, 4.449, 17.229], ["Al", 7.049, 2.674, 17.445], ["Al", 4.679, 0.519, 17.854], ["Al", 2.371, 2.125, 17.903], ["Al", 0.033, 0.028, 18.197], ["Cu", 4.712, 2.993, 18.426], ["Cu", 6.218, 1.536, 19.594], ["Al", 3.216, 4.531, 19.798], ["Al", 0.874, 2.393, 20.125], ["Al", 6.203, 4.005, 20.246], ["Al", 3.863, 1.86, 20.549], ["Cu", 0.029, 0.065, 20.754], ["Cu", 2.367, 3.399, 21.927], ["Al", 6.216, 1.606, 22.147], ["Al", 4.712, 4.266, 22.476], ["Al", 1.525, 1.07, 22.578], ["Al", 7.709, 3.74, 22.894], ["Cu", 3.868, 1.942, 23.11]], "upper_crystal": {"fills_the_heights_above_A": 23.693, "vectors_A": [[-0.8445, -4.8015, 0.0], [7.6847, 0.0, 0.0], [3.8423, 1.8753, 2.3425]], "atoms_A": [["Cu", 0.022, 0.061, 20.765], ["Cu", 1.52, -1.402, 21.936], ["Al", -3.818, -0.539, 22.469], ["Al", 1.517, 1.074, 22.574], ["Al", -1.474, 1.605, 22.148], ["Al", -0.826, -1.07, 22.895]]}}, "notes_on_the_results": {"doubts": ["Its disturbed atoms lie in separate layers, or spread over more than 9 Å, so it may include a fault beside the named boundary, and its values are those of the whole."]}, "run_times": ["r²SCAN relaxation between two leads, in our DFT code (84 atoms): 11 s on one H200.", "r²SCAN relaxation of a bicrystal and its third vector, in our DFT code, 2 runs (144 to 145 atoms): 69 to 72 s each on 32 vCPUs (AMD EPYC, Intel Xeon).", "r²SCAN relaxation between two leads, in our DFT code (169 atoms): 18 s on one H100.", "r²SCAN transmission in our DFT code, 3 runs (120 to 241 atoms): 124 to 376 s each on one H100.", "PBEsol transmission in our DFT code, 2 runs (121 to 241 atoms): 133 to 298 s each on one H100.", "LAK transmission in our DFT code, 2 runs (121 to 241 atoms): 160 to 358 s each on one H100.", "PBEsol transmission in our DFT code (120 atoms): 2,836 s on 32 vCPUs (AMD EPYC 9755).", "LAK transmission in our DFT code (120 atoms): 1,526 s on 32 vCPUs (AMD EPYC).", "r²SCAN relaxation of a bicrystal and its third vector, in our DFT code, 2 runs (72 to 73 atoms): 114 to 127 s each on 16 vCPUs (AMD EPYC, Intel Xeon).", "r²SCAN relaxation between two leads, in our DFT code (85 atoms): 118 s on 32 vCPUs (AMD EPYC 9755)."]}